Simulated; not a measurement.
{"material": "A monolayer of In₂S₂Se (S–In–S–In–Se from the bottom), of α-In₂Se₃'s type", "series": ["Monolayers of α-In₂Se₃'s type, with S–X–S–X–Se from the bottom: the element X changes", "Monolayers of α-In₂Se₃'s type, with S–In–S–In–X from the bottom: the element X changes", "Monolayers of α-In₂Se₃'s type, with X–In–S–In–Se from the bottom: the element X changes", "Monolayers of α-In₂Se₃'s type, with S–In–X–In–Se from the bottom: the element X changes"], "method": "Plane-wave PAW DFT in VASP, with static nuclei and a dipole correction, for a free-standing layer. It's relaxed in r²SCAN+rVV10 at 500 eV and 9×9 k-points, and everything is relaxed again in each of r²SCAN, PBEsol and LDA. In PBEsol and LDA, in which some of its forms have small gaps, the energies of its path and forms are instead from single points on those structures, with 18×18 k-points. The polar form's lattice is relaxed. HSE06 gives single points on the r²SCAN+rVV10 structures, at 350 eV and 6×6 k-points. Levels are generalised Kohn–Sham ones, on the mesh and the lines of symmetry, or for HSE06 on its mesh and at the main method's edges and valleys. Spin–orbit coupling is left out unless it's named, and starts with spin were tried in r²SCAN+rVV10. The layer's type of structure is assumed, and it may never have been made in that form. The polar form is tested by shaking it and relaxing it again without symmetry, in one cell. A reversal is the same in every cell, on the polar form's lattice. Its path is a climbing-image elastic band without symmetry, by way of the lowest of several forms that lie midway between the polarities. Any other of those that lies under that band's top gets a band too, and the lowest top, to within 1%, is the barrier. It's tested for a lower way beside it, by its curvatures or, if it's a midway form, by a shake. HSE06's barrier is the summit of a curve through its energies and slopes at every point of r²SCAN+rVV10's path, and not its own saddle's. Real layers switch by nuclei and moving walls, so the barrier gives no coercive field or Curie temperature. The FFT grids are set by hand, so that compared runs share them, and VASP warns wherever one is under its accurate size.", "definitions": "The cell is hexagonal, with 5 atoms. In the polar form the planes are stacked as AbBcA from the bottom, so that the lower metal is fourfold and the upper one sixfold, and reversal swaps those. The polar shift is the middle anion's height over the metals' mean. A metal counts as sixfold if its second distance to that anion is under 1.38 times its first, unless both metals' are over 1.3 times and they have slid over 0.3 of the lattice constant from the stacking AbCaB. The potential's step is the electrostatic potential in the vacuum above less that below, and so is positive where the dipole points up. An electron's vacuum level is that much higher below than above. The polarisation is the dipole per area, which is ε₀ times the step. The barrier is the top of the path over the polar form, with that form's lattice held.", "known_errors": ["Against measurements, r²SCAN+rVV10's mean absolute error, as a share of their mean, is 0.4% for lattice constants (16 values; 8% in changes between like cases, with 15 of 16 the right way; mark met); 21% for polar displacements in the types of NbOI₂ and CuInP₂S₆ (8 values, mostly too low; 33% in changes between like cases, with 5 of 5 the right way; mark missed); 5% for the metals' pairing in NbOI₂'s type (3 values, mostly too high; 16% in changes between like cases, with 3 of 3 the right way; mark met); and it's right on whether one cell is polar, antipolar or centred for 17 of 17 compounds (mark met). The marks are our own, and were set beforehand. Nearly all those measurements are of bulk crystals, and some at room temperature. They don't include the lattices of SnS, SnSe, GeS or GeSe, on which the methods differ far more.", "Polarisations and barriers weren't checked against measurements. In an early sample of these monolayers, r²SCAN+rVV10's barriers differ from the RPA's by 4.6% (4 cases, mostly above, and 8% at worst). A barrier depends steeply on the lattice. Repeats with other shakes and four times the search found no lower form, and moved the relaxed barriers by up to 0.2 meV a cell in SnS, GeSe and In₂Se₃, and 2.5 meV (0.9%) in CuInP₂S₆.", "In an early sample, Quantum ESPRESSO differs from VASP by 0.1% (2 cases, mostly below, and 0.8% at worst) in the polarisation, and 3.0% (2 cases, and 47% at worst) in the barrier. Each such percentage is the sum of the differences' sizes over the sum of the values'. A later case can differ by more than the sample's worst.", "Band edges and gaps weren't checked against measurements. These methods' gaps, HSE06's included, are usually under a free layer's quasiparticle gap."], "verdict": {"r²SCAN+rVV10": "The polar form is a local minimum.", "r²SCAN": "The polar form is a local minimum.", "PBEsol": "The polar form is a local minimum.", "LDA": "The polar form is a local minimum.", "methods_agree_on_whether_it_has_a_stable_polar_form": "yes", "lower_forms": "Another form, listed below or met on the path of reversal, lies under it by at least 12 meV a cell in r²SCAN+rVV10, 1 meV a cell in r²SCAN, 16 meV a cell in PBEsol and 36 meV a cell in LDA."}, "form_relaxed_from_a_polar_start": {"r²SCAN+rVV10": {"lattice_A": [3.93], "thickness_A": 6.46, "polar_shift_A": 0.391}, "r²SCAN": {"lattice_A": [3.95], "thickness_A": 6.44, "polar_shift_A": 0.391}, "PBEsol": {"lattice_A": [3.921], "thickness_A": 6.45, "polar_shift_A": 0.406}, "LDA": {"lattice_A": [3.883], "thickness_A": 6.41, "polar_shift_A": 0.406}, "r²SCAN+rVV10_bonds_A": ["In: 1 S at 2.39, 3 S at 2.53", "In: 3 Se at 2.64, 3 S at 2.78"], "polarisation_pC_per_m": {"r²SCAN+rVV10": -12.64, "r²SCAN": -12.46, "PBEsol": -11.18, "LDA": -11.54, "HSE06": -12.99}, "potential's_step_V": {"r²SCAN+rVV10": -1.427, "r²SCAN": -1.408, "PBEsol": -1.262, "LDA": -1.303, "HSE06": -1.467}, "gap_eV": {"r²SCAN+rVV10": 0.896, "r²SCAN": 0.92, "PBEsol": 0.513, "PBEsol with spin–orbit coupling": 0.387, "LDA": 0.452, "HSE06": 1.279}, "valence_and_conduction_edges_against_the_vacuum_above_eV": {"r²SCAN+rVV10": [-6.608, -5.712], "r²SCAN": [-6.638, -5.718], "PBEsol": [-6.253, -5.74], "PBEsol with spin–orbit coupling": [-6.111, -5.724], "LDA": [-6.389, -5.937], "HSE06": [-6.86, -5.581]}, "their_places": {"r²SCAN+rVV10": ["Γ", "Γ"], "PBEsol with spin–orbit coupling": ["Γ", "Γ"], "HSE06": ["Γ", "Γ"]}}, "reversed_form_on_the_same_lattice": {"energy_meV_per_cell": {"r²SCAN+rVV10": -1.0, "r²SCAN": -1.0, "PBEsol": 0.1, "LDA": -1.0, "HSE06": 0.5}, "potential's_step_V": {"r²SCAN+rVV10": 1.727, "r²SCAN": 1.703, "PBEsol": 1.625, "LDA": 1.652, "HSE06": 1.783}, "r²SCAN+rVV10_bonds_A": ["In: 3 S at 2.55, 3 S at 2.78", "In: 1 S at 2.38, 3 Se at 2.61"], "gap_eV": {"r²SCAN+rVV10": 1.891, "r²SCAN": 1.882, "PBEsol": 1.428, "PBEsol with spin–orbit coupling": 1.428, "LDA": 1.391, "HSE06": 2.326}, "valence_and_conduction_edges_against_the_vacuum_above_eV": {"r²SCAN+rVV10": [-5.728, -3.837], "r²SCAN": [-5.743, -3.861], "PBEsol": [-5.447, -4.019], "PBEsol with spin–orbit coupling": [-5.441, -4.014], "LDA": [-5.571, -4.18], "HSE06": [-6.007, -3.68]}, "their_places": {"r²SCAN+rVV10": ["0.33 of the way from Γ to M", "Γ"], "PBEsol with spin–orbit coupling": ["0.38 of the way from Γ to M", "Γ"], "HSE06": ["0.33 of the way from Γ to M", "Γ"]}}, "other_forms'_energies_on_that_lattice_meV_per_cell": {"with sixfold metals and the middle anion centred (AbCaB)": {"r²SCAN+rVV10": 89.08, "r²SCAN": 152.73, "PBEsol": 86.1, "LDA": 55.25, "HSE06": 207.86}, "with sixfold metals and the middle anion off-centre": {"r²SCAN+rVV10": 13.44, "r²SCAN": 53.79, "PBEsol": 12.8, "LDA": -8.64}, "polar, but stacked as AbBaC": {"r²SCAN+rVV10": 5.47, "r²SCAN": 4.89, "PBEsol": 6.82, "LDA": 8.29}}, "other_forms'_energies_on_their_own_lattices_meV_per_cell": {"with sixfold metals and the middle anion centred (AbCaB)": {"r²SCAN+rVV10": 44.91, "r²SCAN": 105.52, "PBEsol": 41.34, "LDA": 14.34}, "with sixfold metals and the middle anion off-centre": {"r²SCAN+rVV10": -11.94, "r²SCAN": 32.33, "PBEsol": -15.97, "LDA": -36.31}, "polar, but stacked as AbBaC": {"r²SCAN+rVV10": 5.4, "r²SCAN": 4.83, "PBEsol": 6.74, "LDA": 8.18}, "with the polarity reversed": {"r²SCAN+rVV10": -0.97, "r²SCAN": -0.99, "PBEsol": 0.15, "LDA": -1.03}}, "reversal_with_the_lattice_held": {"barrier_meV_per_cell": {"r²SCAN+rVV10": 36.99, "r²SCAN": 62.13, "PBEsol": 44.79, "LDA": 39.66, "HSE06": 87.15}, "barrier_back_from_the_reversed_form_meV_per_cell": {"r²SCAN+rVV10": 38.0, "r²SCAN": 63.14, "PBEsol": 44.66, "LDA": 40.7}, "deeper_well": "In LDA this path passes through a deeper well, out of which the climb is greater than the barrier.", "methods_agree_that_the_top_is_above_the_polar_form": "yes", "route": {"r²SCAN+rVV10": "Relaxed along its whole length. On part of it both metals are sixfold.", "r²SCAN": "Relaxed along its whole length. On part of it both metals are sixfold.", "PBEsol": "Relaxed along its whole length. On part of it both metals are sixfold.", "LDA": "Relaxed along its whole length. On part of it both metals are sixfold."}, "r²SCAN+rVV10_path": {"distance_over_all_atoms_A": [0.0, 0.37, 0.74, 1.12, 1.49, 1.87, 2.26, 2.72, 3.11, 3.5, 3.76, 4.14, 4.51, 4.89], "energy_meV_per_cell": [0.0, 6.6, 20.8, 33.0, 34.7, 24.9, 14.1, 22.0, 30.6, 37.0, 34.0, 20.8, 6.1, -1.0], "HSE06_energy_meV_per_cell": [0.0, 8.4, 27.7, 49.0, 63.7, 70.4, 78.5, 85.5, 76.0, 66.0, 53.3, 30.2, 9.5, 0.5], "polar_shift_A": [0.39, 0.38, 0.35, 0.29, 0.22, 0.14, 0.05, -0.06, -0.15, -0.24, -0.28, -0.34, -0.37, -0.39], "potential's_step_V": [-1.43, -1.4, -1.3, -1.13, -0.87, -0.54, -0.19, 0.46, 0.89, 1.22, 1.4, 1.59, 1.69, 1.73], "bonds_at_the_top_A": ["In: 1 S at 2.52, 2 S at 2.57, 1 S at 2.73, 1 S at 2.74, 1 S at 3.04", "In: 1 S at 2.42, 1 Se at 2.59, 2 Se at 2.63"], "largest_force_left_at_the_top_eV_per_A": 0.009}}, "other_forms_in_larger_cells": {"search": "The learned potential PET-MAD relaxed 96 shaken starts in cells of 1×1, 2×1, 1×2, 3×1 and 2×2, on the polar form's lattice. r²SCAN+rVV10 then roughly relaxed its lowest other forms, which can lead back to one that is listed above.", "r²SCAN+rVV10": [{"cell": "1×1", "energy_over_the_polar_form_meV_per_cell": -1.0, "space_group_within_0.1_A": "Cm", "size_of_its_step_V": 1.73, "thickness_A": 6.46}, {"cell": "3×1", "energy_over_the_polar_form_meV_per_cell": -9.0, "space_group_within_0.1_A": "P1", "size_of_its_step_V": 0.02, "thickness_A": 6.25}]}, "r²SCAN+rVV10_structure_relaxed_from_a_polar_start": {"cell_A": [[3.4031, -1.9648, 0.0], [3.4031, 1.9648, 0.0], [0.0, 0.0, 21.0]], "fractional_positions": {"S": "0.0000 0.0000 0.3462; 0.3333 0.3333 0.5128", "In": "0.3333 0.3333 0.3991; 0.6667 0.6667 0.5893", "Se": "0.0000 0.0000 0.6537"}}, "run_times": ["r²SCAN+rVV10 relaxation in VASP, 9 runs (5 atoms): 144 to 594 s each on 8 vCPUs (AMD EPYC, Intel Xeon).", "r²SCAN+rVV10 single point and bands in VASP, 2 runs (5 atoms): 121 to 146 s each on 16 vCPUs (AMD EPYC, Intel Xeon).", "r²SCAN+rVV10 relaxation in VASP, 12 runs (5 atoms): 186 to 1,871 s each on 16 vCPUs (AMD EPYC).", "r²SCAN+rVV10 elastic band in VASP, 2 runs (5 atoms): 1,286 to 1,806 s each on 32 vCPUs (AMD EPYC).", "r²SCAN relaxation in VASP, 8 runs (5 atoms): 94 to 464 s each on 8 vCPUs (AMD EPYC, Intel Xeon).", "r²SCAN single point and bands in VASP, 2 runs (5 atoms): 68 to 79 s each on 16 vCPUs (AMD EPYC).", "r²SCAN relaxation in VASP, 12 runs (5 atoms): 255 to 1,906 s each on 16 vCPUs (AMD EPYC, Intel Xeon).", "r²SCAN elastic band in VASP, 2 runs (5 atoms): 385 to 1,830 s each on 32 vCPUs (AMD EPYC, Intel Xeon).", "PBEsol relaxation in VASP, 18 runs (5 atoms): 47 to 1,305 s each on 8 vCPUs (AMD EPYC, Intel Xeon).", "PBEsol single point and bands in VASP, 2 runs (5 atoms): 67 to 100 s each on 8 vCPUs (AMD EPYC).", "PBEsol single point and bands with spin–orbit coupling in VASP, 2 runs (5 atoms): 179 to 216 s each on 16 vCPUs (AMD EPYC, Intel Xeon).", "PBEsol elastic band in VASP (5 atoms): 1,379 s on 32 vCPUs (AMD EPYC).", "PBEsol single points in VASP, 8 runs (5 atoms): 35 to 92 s each on 8 vCPUs (AMD EPYC, Intel Xeon).", "PBEsol single points in VASP, 20 runs (5 atoms): 61 to 211 s each on 16 vCPUs (AMD EPYC, Intel Xeon).", "LDA relaxation in VASP, 18 runs (5 atoms): 53 to 1,263 s each on 8 vCPUs (AMD EPYC, Intel Xeon).", "LDA single point and bands in VASP, 2 runs (5 atoms): 45 to 51 s each on 8 vCPUs (AMD EPYC, Intel Xeon).", "LDA elastic band in VASP (5 atoms): 855 s on 32 vCPUs (Intel Xeon).", "LDA single points in VASP, 8 runs (5 atoms): 33 to 88 s each on 8 vCPUs (AMD EPYC, Intel Xeon).", "LDA single points in VASP, 20 runs (5 atoms): 60 to 236 s each on 16 vCPUs (AMD EPYC, Intel Xeon).", "HSE06 single point in VASP, 16 runs (5 atoms): 140 to 774 s each on 32 vCPUs (AMD EPYC, Intel Xeon).", "r²SCAN+rVV10 single points with spin in VASP (5 atoms): 406 s on 16 vCPUs (Intel Xeon).", "r²SCAN+rVV10 single points with spin in VASP (5 atoms): 331 s on 8 vCPUs (Intel Xeon).", "a search for other forms with the learned potential PET-MAD (20 atoms): 90 s on 16 vCPUs (Intel Xeon).", "r²SCAN+rVV10 single points in VASP (5 atoms): 54 s on 8 vCPUs (AMD EPYC).", "r²SCAN+rVV10 relaxation in VASP (15 atoms): 1,249 s on 32 vCPUs (Intel Xeon).", "r²SCAN+rVV10 single points in VASP (15 atoms): 198 s on 16 vCPUs (AMD EPYC)."]}